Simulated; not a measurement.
{"formula": "C10H8N4I4", "space_group": "P-1", "property": "Bader charges", "method": {"name": "r²SCAN+rVV10, with Bader's analysis of the density", "program": "our DFT code", "known_error": "In our tests on over 100 crystals, our DFT code's and VASP's mean charges of an element differed by 0.01 e in the median, and by about 0.3 e at most, in perchlorates, where our DFT code's match a calculation with all the electrons."}, "notes": ["Sites are numbered by element in the order of the structure's list, and are given only where an element's atoms differ by 0.05 e or more.", "A Bader charge is not an oxidation state: in a salt it's usually smaller, and in an alloy it also counts how the atoms share the space.", "Our own script averages the atoms' charges, and gives any maximum of the density on a bond between two like atoms of a non-metal or metalloid to those atoms.", "The values leave out spin–orbit coupling.", "The remaining notes are on the crystal's structure and ground state.", "With spin–orbit coupling a gap in r²SCAN+rVV10 is usually too narrow, so it needn't be nearer the real one than the gap without."], "caution": "The crystal's structure or ground state is in some doubt; see the notes after the results.", "structure": {"cell": {"a": 6.541, "b": 7.204, "c": 8.904, "alpha": 68.2, "beta": 84.04, "gamma": 81.78}, "sites": [["C", "2i", 0.0528, 0.3072, 0.2327], ["C", "2i", 0.0854, 0.6994, 0.5144], ["C", "2i", 0.0932, 0.192, 0.5584], ["C", "2i", 0.2354, 0.1978, 0.2957], ["C", "2i", 0.2556, 0.1398, 0.4622], ["H", "2i", 0.0272, 0.3554, 0.105], ["H", "2i", 0.1071, 0.148, 0.6875], ["H", "2i", 0.2172, 0.6556, 0.4453], ["H", "2i", 0.3593, 0.1593, 0.2182], ["N", "2i", 0.1025, 0.6431, 0.6737], ["N", "2i", 0.4341, 0.0327, 0.5433], ["I", "2i", 0.2472, 0.8284, 0.0569], ["I", "2i", 0.4012, 0.429, 0.7964]], "relaxed_in": "r²SCAN+rVV10", "starting_structure": "a measured one from the Crystallography Open Database"}, "values": {"mean_charges_e": {"C": 0.29, "H": 0.12, "N": -0.89, "I": -0.06}, "charges_of_unlike_sites_e": {"C1": 0.53, "C2": 0.53, "C3": 0.0, "C4": 0.01, "C5": 0.37, "N1": -1.31, "N2": -0.47, "I1": -0.29, "I2": 0.18}, "mean_basin_volumes_Å3": {"C": 9.9, "H": 6.1, "N": 14.2, "I": 45.1}}, "ground_state": {"method": "r²SCAN+rVV10", "program": "our DFT code", "energy_above_hull_meV_per_atom": 314, "magnetic_order": "none"}, "notes_on_the_results": {"notes": ["The remaining notes are on the crystal's structure and ground state.", "Its volume ends 6% smaller than in the measured structure from which it began. The calculation leaves out thermal and zero-point expansion.", "In our tests on crystals of molecules, so narrow a gap in r²SCAN+rVV10 was typically 25 to 40% narrower than HSE06's, which may itself be too narrow."]}, "run_times": {"this_property": ["Our DFT code, r²SCAN+rVV10 single point with Bader charges (26 atoms, 100 k-points): 17 s on 16 vCPUs (AMD EPYC)."]}}